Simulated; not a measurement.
{"formula": "SrCuAu4Zn2", "space_group": "R-3m", "property": "orbital make-up of the electronic states", "method": {"name": "r²SCAN, with Löwdin's projections of the states", "program": "our DFT code", "known_error": "In our tests on 61 crystals, our DFT code and VASP agreed within 0.05 eV on a centre and 1 point on a share nine times in ten, but another choice of orbitals often changes a share by 10 to 60% of itself, and typically moves a centre by 0.1 eV, or by 0.3 for an early metal's d and 0.7 for a metal's p."}, "notes": ["Our DFT code projects the states on free atoms' orbitals, made orthogonal by Löwdin's method, and our own script averages over energy, so counts and shares are approximate.", "A shell's centre is the mean energy of the middle 80% of its filled states, over all its element's atoms, and its marks are the means around their 10% and 90% points. Its count includes its share of the bonds, so a formally empty shell has one too.", "In our tests against measurement (in arXiv:1505.05245 and arXiv:2007.11150), r²SCAN put the d states of Zn and Cd 1.6 to 3.2 eV too high.", "Energies are from the Fermi level, and states are counted down to −12 eV, or −17 for Zn 3d. A shell may have gaps between its marks, so its centre is a mean and needn't be a level. Weight in a distant band can pull a mark far out, and the centre too.", "Densities of states are of both spins, and are converged to about 5%, except beside narrow peaks and in dips. Those at the Fermi level are averaged over about 0.1 eV, so beside a steep edge they take in its tail.", "The empty d shell of Sr is projected on for the shares, and not for the counts.", "The d shell of Sr is wide enough to take in part of the neighbours' states, so its weight at the Fermi level can be too high.", "These states are calculated without spin–orbit coupling, which would split Au 5d."], "caution": "Some of these results are doubtful; see the notes after them.", "values": {"filled_shells": {"Cu 3d": {"electrons_per_atom": 9.8, "centre_eV": -2.57, "lower_mark_eV": -4.8, "upper_mark_eV": -1.8}, "Au 5d": {"electrons_per_atom": 9.8, "centre_eV": -4.74, "lower_mark_eV": -6.4, "upper_mark_eV": -3.2}, "Zn 3d": {"electrons_per_atom": 10.0, "centre_eV": -7.61, "lower_mark_eV": -7.8, "upper_mark_eV": -6.5}}, "states_at_the_fermi_level_per_eV_per_atom": 0.32, "mean_states_per_eV_per_atom_in_ranges_from_the_fermi_level": {"−1.5 to 0 eV": 0.34, "−0.3 to 0 eV": 0.33, "0 to 0.3 eV": 0.29, "0 to 1.5 eV": 0.32}, "shares_at_the_fermi_level_percent": {"Sr 4d": 18, "Au 5d": 9, "Cu 3d": 4, "the rest": 68}, "states_at_the_fermi_level_per_eV_per_atom_of_its_element": {"Sr 4d": 0.47, "Cu 3d": 0.091, "Au 5d": 0.06, "Zn 3d": 0.006}}, "structure": {"cell": {"a": 4.392, "c": 27.576}, "sites": [["Sr", "3a", 0, 0, 0], ["Cu", "3b", 0, 0, 0.5], ["Au", "6c", 0, 0, 0.1347], ["Au", "6c", 0, 0, 0.4061], ["Zn", "6c", 0, 0, 0.2355]], "relaxed_in": "r²SCAN", "starting_structure": "a calculated one from the Alexandria database"}, "ground_state": {"method": "r²SCAN", "program": "our DFT code", "energy_above_hull_meV_per_atom": 95, "magnetic_order": "none"}, "notes_on_the_results": {"notes": ["Within 1.5 eV of the Fermi level the density of states, per eV and atom and averaged over about 0.1 eV, is highest (0.39) at +0.65 eV. Within 1.5 eV of the Fermi level it is lowest (0.28) at +1.00 eV.", "The rest of the states lies in shells that aren't named, such as most elements' outer s, or in no orbital, as between the atoms. At the Fermi level it is so large that the named shells are a poor description. Most metals' empty p shells aren't projected on, so their neighbours' counts and shares take in part of that weight."]}, "run_times": {"this_property": ["Our DFT code, r²SCAN single point with density of states, 2 runs (8 atoms, 10×10×10 k-mesh, 17×17×17 k-mesh for the density of states): 47 to 59 s each on 16 vCPUs (Intel Xeon).", "Of these, the runs added for the analysis of the shells (methods run: r²SCAN) used 16 vCPU-minutes.", "Of these, the runs added for the analysis of the Fermi level (methods run: r²SCAN) used 13 vCPU-minutes.", "A calculation may also rest on runs that weren't added for it."]}}